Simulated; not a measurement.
{"formula": "K2YbCdAs2", "space_group": "P-4m2", "property": "refractive index and optical absorption", "method": {"name": "r²SCAN+rVV10 by independent particles, moved to HSE06's gap, without excitons, local fields, phonons or spin–orbit coupling", "program": "dft", "known_error": "We have no test on compounds of ytterbium, and in our tests on 54 other crystals with direct gaps over 1.2 eV, it missed the refractive index measured below the gap by 3% on average."}, "notes": ["The onsets share the error of HSE06's gap. In our tests on two compounds of divalent ytterbium, HSE06's gap without spin–orbit coupling was 0.3 and 0.85 eV narrower than the measured one.", "HSE06 puts ytterbium's filled 4f levels too high, so a gap that starts from them is too narrow, and far too narrow with the coupling.", "The remaining notes are on the crystal's structure and ground state.", "r²SCAN binds trivalent Yb too weakly, by about 0.6 eV for each Yb atom beyond its usual error, and divalent YbCl₂ by 0.4, in our tests against measurement.", "r²SCAN puts ytterbium's filled 4f states too high, so the real gap may be much wider than r²SCAN's.", "The ground state's two gaps alone don't show whether spin–orbit coupling has inverted the bands.", "With spin–orbit coupling a gap in r²SCAN+rVV10 is usually too narrow, unless the bands are inverted, so it needn't be nearer the real one than the gap without."], "caution": "Some of these results are doubtful; see the notes after them.", "values": {"refractive_index_at_long_wavelengths": 2.79, "electronic_permittivity": 7.77, "refractive_index_at_589_nm": 2.55, "refractive_index_at_589_nm_by_polarisation": {"across c": 2.59, "along c": 2.52}, "birefringence_at_long_wavelengths": 0.217, "birefringence_at_589_nm": 0.072, "abbe_number": null, "onset_of_direct_absorption_at_1_per_μm_eV": 1.15, "onset_above_band_gap_eV": 0.08, "onset_of_direct_absorption_at_10_per_μm_eV": 1.57, "direct_absorption_at_589_nm_per_μm": 18, "efficiency_of_an_ideal_solar_cell_0.5_μm_thick_by_direct_absorption_percent": 27.5}, "structure": {"cell": {"a": 4.684, "c": 7.872}, "sites": [["K", "2g", 0, 0.5, 0.3615], ["Yb", "1a", 0, 0, 0], ["Cd", "1b", 0.5, 0.5, 0], ["As", "2g", 0, 0.5, 0.7961]], "relaxed_in": "r²SCAN+rVV10", "starting_structure": "a calculated one from the Open Quantum Materials Database"}, "ground_state": {"method": "r²SCAN+rVV10", "program": "dft", "energy_above_hull_meV_per_atom": 0, "magnetic_order": "none"}, "notes_on_the_results": {"notes": ["The shift to HSE06's gap, of 0.85 eV, is probably set by d or f levels. It would then be false for the other transitions, and this spectrum far from the real one.", "Every transition is moved up by 0.85 eV, which makes the least direct gap 1.08 eV, as in HSE06. That is also its band gap, to within 0.02 eV.", "The transition across r²SCAN+rVV10's least direct gap, at Γ, is weak: its Kane energy 2|p|²/m is 0.02 eV, as a mean over polarisations (0.03 across c and 0.01 along c). That is summed over the 5 transitions within about 0.03 eV of the lowest. The first transition at that point whose mean Kane energy is 1 eV or more lies 1.71 eV higher.", "Some polarisation reaches 1 per μm at 1.13 eV, and at 1.53 eV all of them do, a spread of 0.40 eV. By axis, it is first reached at 1.13 eV across c and 1.53 eV along c.", "Up to 8 eV, the mean ε₂, smoothed by 0.1 eV, has peaks of 5.4 at 1.8 eV, 9.8 at 4.0 eV and 11 at 5.2 eV.", "Light of 589 nm lies above the direct gap, so the index there is the real part of a complex one, which we haven't tested and which can change fast with the wavelength. The mean index doesn't rise from 656 nm to 486, where it is 2.88 and 2.76, so it has no Abbe number.", "Sunlight (AM1.5G) offers 45.1 mA/cm² above the band gap of 1.06 eV, of which a film 500 nm thick on a mirror, with no reflection at its front, absorbs 38.9. With only the radiative loss of a perfect absorber with that gap, a film's efficiency would be 27.5%. That is as uncertain as the absorption near the edge.", "The shift exceeds the gap that it corrects, so the strength of the absorption near the edge is uncertain. r²SCAN+rVV10 misplaces the f levels of Yb, so the transitions from or to them are unreliable.", "Spin–orbit coupling, which is left out, narrows the least direct gap by 0.41 eV, and may move the onsets by as much. A solar cell's efficiency could be far from this one."]}, "run_times": {"this_property": ["HSE06 single point with band energies (6 atoms, 108 k-points, bands at 3 k-points): 88 s on 16 vCPUs (AMD EPYC).", "r²SCAN+rVV10 single point with independent-particle optics (6 atoms, 192 k-points, 48-point k-mesh for the optics, 83 bands, k·p interpolation between the k-points): 61 s on 4 vCPUs (Intel Xeon).", "r²SCAN+rVV10 single point with independent-particle optics (6 atoms, 192 k-points, 1 k-point for the optics, 14 empty bands): 39 s on 4 vCPUs (Intel Xeon).", "Together these used 30 vCPU-minutes."]}}